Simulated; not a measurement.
{"formula": "C11H18N2O2", "space_group": "P-1", "property": "band gap under pressure", "method": {"name": "r²SCAN+rVV10, from cells of slightly less and more volume with the shape and atoms relaxed, at 0 K", "program": "dft", "known_error": "In our tests of r²SCAN on nine mostly stiff crystals without moments, the gap's dE/d ln V was on average 1.0 eV from the measured one and its dE/dP 7 meV per GPa, though a soft crystal's error per GPa can be many times that."}, "notes": ["Its molecules, chains or layers are only weakly bound to one another, so the modulus, and any slope per GPa, is rough.", "The remaining notes are on the crystal's structure and ground state.", "In a crystal of molecules, the gap in r²SCAN+rVV10 was typically 35 to 45% narrower than by G₀W₀ in our tests."], "caution": "Some of these results are doubtful; see the notes after them.", "structure": {"cell": {"a": 5.896, "b": 9.643, "c": 9.791, "alpha": 109.31, "beta": 90.18, "gamma": 96.03}, "sites": [["C", "2i", 0.0016, 0.1306, 0.2839], ["C", "2i", 0.0283, 0.7008, 0.1577], ["C", "2i", 0.0427, 0.4751, 0.7005], ["C", "2i", 0.0925, 0.0343, 0.7691], ["C", "2i", 0.1061, 0.8657, 0.2088], ["C", "2i", 0.1327, 0.3498, 0.7395], ["C", "2i", 0.25, 0.9169, 0.3507], ["C", "2i", 0.264, 0.9097, 0.1018], ["C", "2i", 0.2629, 0.1393, 0.294], ["C", "2i", 0.3742, 0.3967, 0.8065], ["C", "2i", 0.3869, 0.2935, 0.3424], ["H", "2i", 0.0319, 0.5704, 0.7983], ["H", "2i", 0.0475, 0.815, 0.7914], ["H", "2i", 0.0555, 0.3289, 0.9496], ["H", "2i", 0.0593, 0.8117, 0.6093], ["H", "2i", 0.1261, 0.5606, 0.3532], ["H", "2i", 0.1387, 0.2566, 0.6388], ["H", "2i", 0.1559, 0.5125, 0.6283], ["H", "2i", 0.1803, 0.6426, 0.142], ["H", "2i", 0.1884, 0.0651, 0.8725], ["H", "2i", 0.2076, 0.0596, 0.6913], ["H", "2i", 0.3286, 0.3581, 0.4476], ["H", "2i", 0.3539, 0.3478, 0.2641], ["H", "2i", 0.3786, 0.4999, 0.8981], ["H", "2i", 0.4513, 0.1067, 0.4699], ["H", "2i", 0.4339, 0.3129, 0.8462], ["H", "2i", 0.4594, 0.1017, 0.0996], ["H", "2i", 0.4294, 0.7106, 0.6488], ["H", "2i", 0.4949, 0.4142, 0.7279], ["O", "2i", 0.3028, 0.8327, 0.4141], ["O", "2i", 0.3183, 0.8211, 0.9865], ["N", "2i", 0.3175, 0.0628, 0.3945], ["N", "2i", 0.3352, 0.0549, 0.1501]], "relaxed_in": "r²SCAN+rVV10", "starting_structure": "a measured one from the Crystallography Open Database"}, "values": {"gap_slope_with_pressure_meV_per_GPa": -86.0, "gap_slope_with_log_volume_eV": 1.0, "least_direct_gap_slope_with_log_volume_eV": 0.63, "hydrostatic_bulk_modulus_GPa": 11.6}, "ground_state": {"method": "r²SCAN+rVV10", "program": "dft", "energy_above_hull_meV_per_atom": 93, "band_gap_eV": 4.68, "magnetic_order": "none"}, "notes_on_the_results": {"notes": ["With 2% less and more volume (steps of 0.02 in ln V), and the shape and atoms relaxed, the pressure changes by +0.25 and −0.21 GPa, which is a bulk modulus of 11.6 GPa. Each 1% of volume changes a by 0.35%, b by 0.30% and c by 0.24%, and the angles too.", "The r²SCAN+rVV10 gap changes by −23 meV when squeezed and by +17 meV when stretched, so dE/d ln V is 1.00 eV and dE/dP is −86.0 meV per GPa.", "The least direct gap changes by −13 meV when squeezed and by +12 meV when stretched, so its dE/d ln V is 0.63 eV and its dE/dP is −54.6 meV per GPa.", "A slope of under 1 eV in the volume is within the method's error, so even its sign is unsure.", "The remaining notes are on the crystal's structure and ground state.", "Its volume ends 5% smaller than in the measured structure from which it began. The calculation leaves out thermal and zero-point expansion."]}, "run_times": {"this_property": ["r²SCAN+rVV10 relaxation in a fixed cell, 11 runs (66 atoms, 84 k-points): from 24 s (1 step) to 2.0 min (8 steps) on 16 vCPUs, summing to 14 min.", "r²SCAN+rVV10 single point with band energies, 3 runs (66 atoms, 24 k-points): from 16 s to 34 s (both of those: bands at 81 k-points) on 16 vCPUs, summing to 72 s.", "Together these used 4.0 vCPU-hours."]}}